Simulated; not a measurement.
{"formula": "C13H12N2O2", "space_group": "P2_1", "property": "Bader charges", "method": {"name": "r²SCAN+rVV10, with Bader's analysis of the density", "program": "our DFT code", "known_error": "In our tests on over 100 crystals, our DFT code's and VASP's mean charges of an element differed by 0.01 e in the median, and by about 0.3 e at most, in perchlorates, where our DFT code's match a calculation with all the electrons."}, "notes": ["Sites are numbered by element in the order of the structure's list, and are given only where an element's atoms differ by 0.05 e or more.", "A Bader charge is not an oxidation state: in a salt it's usually smaller, and in an alloy it also counts how the atoms share the space.", "Our own script averages the atoms' charges, and gives any maximum of the density on a bond between two like atoms of a non-metal or metalloid to those atoms."], "caution": "The crystal's structure or ground state is in some doubt; see the notes after the results.", "structure": {"cell": {"a": 5.374, "b": 18.421, "c": 5.356, "beta": 98.64}, "sites": [["C", "2a", 0.0476, 0, 0.4061], ["C", "2a", 0.0664, 0.2916, 0.0968], ["C", "2a", 0.0911, 0.0552, 0.2399], ["C", "2a", 0.0932, 0.226, 0.2343], ["C", "2a", 0.0658, 0.7133, 0.5855], ["C", "2a", 0.0669, 0.5608, -0.0094], ["C", "2a", 0.1139, 0.8422, 0.8639], ["C", "2a", 0.1501, 0.4515, 0.656], ["C", "2a", 0.2434, 0.7657, 0.5513], ["C", "2a", 0.2738, 0.8302, 0.6866], ["C", "2a", 0.3068, 0.1078, 0.3127], ["C", "2a", 0.2653, 0.5125, 0.0533], ["C", "2a", 0.3079, 0.4578, 0.8859], ["H", "2a", 0.0381, 0.6044, 0.1188], ["H", "2a", 0.0563, 0.6639, 0.4763], ["H", "2a", 0.1278, 0.892, 0.9731], ["H", "2a", 0.1668, 0.9956, 0.5883], ["H", "2a", 0.1889, 0.3015, -0.0429], ["H", "2a", 0.1816, 0.4087, 0.5255], ["H", "2a", 0.3371, 0.1145, 0.5189], ["H", "2a", 0.3788, 0.1895, 0.0549], ["H", "2a", 0.416, 0.8687, 0.6516], ["H", "2a", 0.3859, 0.5179, 0.2339], ["H", "2a", 0.4809, 0.0846, 0.2645], ["H", "2a", 0.462, 0.4199, 0.9317], ["O", "2a", 0.3853, 0.6957, 0.2412], ["O", "2a", 0.4373, 0.2997, 0.6668], ["N", "2a", 0.2751, 0.1778, 0.1926], ["N", "2a", 0.4081, 0.7527, 0.3641]], "relaxed_in": "r²SCAN+rVV10", "starting_structure": "a measured one from the Crystallography Open Database"}, "values": {"mean_charges_e": {"C": 0.06, "H": 0.1, "O": -0.52, "N": -0.47}, "charges_of_unlike_sites_e": {"C1": -0.06, "C2": -0.04, "C3": -0.04, "C4": 0.5, "C5": 0.01, "C6": -0.04, "C7": -0.02, "C8": -0.05, "C9": 0.22, "C10": 0.01, "C11": 0.39, "C12": -0.05, "C13": -0.05, "H1": 0.06, "H2": 0.09, "H3": 0.07, "H4": 0.03, "H5": 0.11, "H6": 0.07, "H7": 0.04, "H8": 0.46, "H9": 0.09, "H10": 0.04, "H11": 0.07, "H12": 0.05, "N1": -1.29, "N2": 0.34}, "mean_basin_volumes_Å3": {"C": 10.5, "H": 6.2, "O": 15.3, "N": 9.8}}, "ground_state": {"method": "r²SCAN+rVV10", "program": "our DFT code", "energy_above_hull_meV_per_atom": 291, "magnetic_order": "none"}, "notes_on_the_results": {"notes": ["The remaining notes are on the crystal's structure and ground state.", "Its volume ends 8% smaller than in the measured structure from which it began. The calculation leaves out thermal and zero-point expansion.", "In our tests on crystals of molecules, so narrow a gap in r²SCAN+rVV10 was typically 25 to 40% narrower than HSE06's, which may itself be too narrow."]}, "run_times": {"this_property": ["Our DFT code, r²SCAN+rVV10 single point with Bader charges (58 atoms, 72 k-points): 41 s on 16 vCPUs (Intel Xeon)."]}}